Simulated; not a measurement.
{"formula": "Na4HgP2", "space_group": "R-3m", "property": "point defect", "of": {"defect": "La on Hg's site"}, "method": {"name": "HSE06 supercell at one k-point, with the atoms held where r²SCAN+rVV10 left them after a search in PBEsol, and corrected for its size", "program": "VASP 6.6.1, with our DFT code for the band gap and the permittivities, and pydefect 0.10.1 for the correction"}, "notes": ["Charges from +1 to −1 were calculated, in a supercell of 56 atoms whose images lie 9.9 Å apart. There, at one mean-value k-point, away from Γ, VASP relaxed eleven defect structures with PBEsol, and then, with r²SCAN+rVV10, the best at each charge that the defect held. A relaxation stops, often at its first step in the second functional, once it is predicted to gain under 4 meV more in the first or 8 meV in the second, and that gain is counted. One that runs out of steps may have up to 50 meV left. The size correction (after Kumagai and Oba) uses a static permittivity of 6.9 to 11.9 by axis.", "Where La has a partly filled d or f shell, its levels are less sure, since its structures and spins come from semilocal functionals, and a hybrid too can misplace such a shell.", "The remaining notes are on the crystal's structure and ground state.", "Without spin–orbit coupling, a narrow gap in r²SCAN+rVV10 of a compound of Sb, Te, Hg or Tl can be too wide as well as too narrow."], "caution": "Some of these results are doubtful; see the notes after them.", "structure": {"cell": {"a": 4.949, "c": 25.442}, "sites": [["Na", "6c", 0, 0, 0.2066], ["Na", "6c", 0, 0, 0.4019], ["Hg", "3a", 0, 0, 0], ["P", "6c", 0, 0, 0.0937]], "relaxed_in": "r²SCAN+rVV10", "starting_structure": "a measured one from the Crystallography Open Database"}, "values": {"host_band_gap_eV": 1.58}, "ground_state": {"method": "r²SCAN+rVV10", "program": "our DFT code", "energy_above_hull_meV_per_atom": 0, "magnetic_order": "none"}, "notes_on_the_results": {"notes": ["VASP then ran HSE06 on four of the defect's structures and on the perfect cell, with the atoms held. Those are the states that were stable in r²SCAN or might become so, with any other spin that lay lowest in PBEsol but that neither of the two could hold, and the hybrid hasn't tested any other charge. The valence-band top is the perfect cell's highest level, moved by r²SCAN's step from its k-point to the true top, and the gap of 1.6 eV is HSE06's by our DFT code. These values leave out spin–orbit coupling, which narrows the ground state's gap by 0.06 eV.", "As the Fermi level rises through the gap, the defect's charge seems to go from +1 to 0, then −1. (+1/0) isn't settled: at a charge of 0, the study in r²SCAN, with self-interaction taken out, traps its electron, and the hybrid binds it less than that study does, and by under 0.6 eV if at all, on a structure from that study. Whatever that state's energy, the charges +1 and −1 cross 1.44 eV above the valence-band top and 0.15 eV below the conduction-band bottom, so the donor level is at least that deep. (0/−1) isn't settled: at a charge of 0, the study in r²SCAN, with self-interaction taken out, traps its electron, and the hybrid binds it less than that study does, and by under 0.6 eV if at all, on a structure from that study. The charge of −1 may not be stable at all, since the state at a charge of 0 may lie lower.", "Counting from the valence-band top, the study from r²SCAN+rVV10's energies, in the same gap, has (+1/0) at 1.05 eV. That study's energy at a charge of 0 isn't plain r²SCAN's, whose self-interaction tends to spread a carrier. The trapped electron's energy is taken from its orbital, as calculated in the same structure without that carrier. Not all of that study's levels are settled.", "At a charge of +1, it has 4 P at 2.75 to 3.21 Å, where Hg had 2 P at 2.38 Å, and lies 2.0 Å off the site, and one Na atom has moved 2.4 Å away from the defect's site. At a charge of −1, it has 4 P at 2.90 to 3.15 Å and 1 Na at 3.36 Å, where Hg had 2 P at 2.38 Å and 1 Na at 3.35 Å, and lies 2.4 Å off the site, and 2 Na atoms have moved 1.8 to 2.3 Å off their sites.", "With self-interaction taken out, the study in r²SCAN traps an electron 0.53 eV from the conduction-band bottom, at a charge of 0. Methods can differ by half an eV or more on such a carrier, even on one structure.", "These further numbers aren't settled. A state at a charge of 0 isn't counted, since a carrier is bound less than in r²SCAN with its self-interaction taken out. If it is counted, then by HSE06's own states, at +1, 0 and −1, (+1/0) lies 0.22 eV below the conduction-band bottom, and (0/−1) lies 0.08 eV below the conduction-band bottom.", "At a charge of +1 and −1 it has moved so far that it is really an interstitial beside a vacancy. Only the nearest neighbours are listed, so longer bonds may be left out.", "No starting structure put a second electron into the first one's distortion, so a state with two may lie lower than any here, which would deepen its level or add one."], "on_the_method": {"known_error": "Twenty donors' levels were 0.13 eV from measured ones on average, but the eight deeper than 0.1 eV were 0.3 off and the worst 1.2."}}, "run_times": {"this_property": ["Our DFT code, r²SCAN single point, 2 runs (7 atoms): 5 s (50 k-points) and 8 s (256 k-points) on 4 vCPUs (AMD EPYC).", "Our DFT code, r²SCAN single point with band energies, 4 runs (7 atoms, 50 k-points): from 6 s (bands at 19 k-points) to 8 s (bands at 56 k-points) on 4 vCPUs (AMD EPYC), summing to 28 s.", "Our DFT code, HSE06 single point with band energies (7 atoms, 108 k-points, bands at 3 k-points): 36 s on 16 vCPUs (Intel Xeon).", "Our DFT code, r²SCAN single point with band energies (7 atoms, 108 k-points, bands at 4 k-points): 7 s on 4 vCPUs (Intel Xeon).", "Our DFT code, r²SCAN DFPT Γ-point phonons, permittivity and Born charges with their ground state (7 atoms, 108 k-points, further k-points of its own for the field's response): 50 s on 16 vCPUs (Intel Xeon).", "pydefect, finite-size charge corrections, 18 runs: 2 to 6 s each on 4 vCPUs, summing to 48 s.", "Its runs, timed or not, include those on the perfect crystal, and the semilocal search for the defect's structures."]}}